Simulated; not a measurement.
{"formula": "PuSb", "space_group": "P4/mmm", "property": "Bader charges", "method": {"name": "r²SCAN+rVV10, with Bader's analysis of the density", "program": "our DFT code", "known_error": "In our tests on over 100 crystals, our DFT code's and VASP's mean charges of an element differed by 0.01 e in the median, and by about 0.3 e at most, in perchlorates, where our DFT code's match a calculation with all the electrons."}, "notes": ["A Bader charge is not an oxidation state: in a salt it's usually smaller, and in an alloy it also counts how the atoms share the space.", "Our own script averages the atoms' charges, and gives any maximum of the density on a bond between two like atoms of a non-metal or metalloid to those atoms.", "Electrons between the atoms, as in an electride, count as an atom's unless the density has a maximum there.", "The values leave out spin–orbit coupling.", "The remaining notes are on the crystal's structure and ground state.", "A partly filled 5f shell has several states in r²SCAN, and a calculation can end in one that is up to 0.1 eV per atom above the lowest, with another gap and another ranking of the magnetic orders. In our tests, r²SCAN's volumes for metals with moments on plutonium ran from 6% too small to 10% too large. An order of the 5f electrons can distort a crystal far more here than it really does: in our tests it strained a cubic one by 3.5%.", "The ground state's moments on plutonium are the spins alone, without the orbital moments that spin–orbit coupling brings. The real moments on plutonium, and their order, may be quite different, and in many such metals they vanish.", "DFT can miss strong correlation in the 5f bands of plutonium, so the real states at the Fermi level may be quite different.", "r²SCAN+rVV10 can give a metal moments that are too large, or that the real one lacks, and can choose the wrong order."], "caution": "The crystal's structure or ground state is in some doubt; see the notes after the results.", "structure": {"cell": {"a": 3.708, "c": 3.941}, "sites": [["Pu", "1a", 0, 0, 0], ["Sb", "1d", 0.5, 0.5, 0.5]], "relaxed_in": "r²SCAN+rVV10", "starting_structure": "a calculated one from the Materials Project"}, "values": {"mean_charges_e": {"Pu": 1.17, "Sb": -1.17}, "mean_basin_volumes_Å3": {"Pu": 23.1, "Sb": 31.1}}, "ground_state": {"method": "r²SCAN+rVV10", "program": "our DFT code", "energy_above_hull_meV_per_atom": 95, "magnetic_order": "antiferromagnetic"}, "notes_on_the_results": {"notes": ["The remaining notes are on the crystal's structure and ground state.", "The crystal's relaxation began in space group Pm-3m with 2 atoms in the primitive cell, and didn't keep that symmetry.", "The crystal lies 95 meV per atom above another structure of this formula, a measured one (COD 1537951) in space group Fm-3m.", "Spin–orbit coupling takes the ground state's density of states at the Fermi level from 0.78 to 1.49 per eV per atom. So large a change may come from a sharp peak, and is then unreliable."]}, "run_times": {"this_property": ["Our DFT code, r²SCAN+rVV10 single point with Bader charges (4 atoms, 1,960 k-points, spin-polarised): 29 s on 16 vCPUs (AMD EPYC)."]}}